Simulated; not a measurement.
{"material": "amorphous In₄₄Ga₃₀Zr₂₆ oxide", "family": "amorphous oxide semiconductors", "design": {"base": "In", "second": "Zr", "second_percent": 26, "third": "Ga", "third_percent": 30, "fourth": null, "fourth_percent": 0}, "nominal_atomic_percent": {"Ga": 11.41, "In": 16.73, "O": 61.98, "Zr": 9.89}, "method": "One cell of this glass, which learned potentials quenched from the melt and DFT then relaxed. One cell's values scatter about the glass's. Springs kept the hot anions from pairing. So fast a quench leaves more disorder than a real glass has, and the composition may really crystallise or unmix. VASP then calculated the cells in r²SCAN+rVV10 at one k-point, without spin. A cell counts as relaxed if no force is over 0.15 eV/Å. A learned potential proposes how the ions follow a strain or a field, and directions in which it slides are pinned. That can leave one cell's modulus a fifth too high. The moduli are Voigt's averages, an upper bound. Neighbours are counted within 1.32 times the cation's usual distance to its three nearest anions, and their means are over the cations. The mean bond length averages each kind of bond's median. The formation energy is from the elements' crystals and molecules, whose runs had their own cutoff and k-meshes, with no correction. The electrons' responses are plain r²SCAN's. The spectrum is of independent electrons on a finer mesh, with the empty bands raised by HSE06's shift. Tauc's line is fitted where α is 30,000 to 200,000 per cm, and no gap is given where it ends well below the cells' lowest transitions. The index is at 633 nm, from ε∞ in a finite field, with that spectrum's dispersion.", "check_against_measurements": {"summary": "Against measurements on dense films and bulk glasses of oxides and oxynitrides, this method's mean error, and its root-mean-square error in a change, were: density 1% low and 5% (45 cases); Young's modulus 18% low and 21% (29 cases); index 1% high and 3% (34 cases); dielectric constant κ 3% low and 37% (76 cases); Tauc gap 13% low and 23% (31 cases, and 1 with no value). Over amorphous materials of all sorts, they were 1% high and 2% for 50 bond lengths, and 1% high and 13% for 53 coordination numbers. No formation energy or thermal conductivity was compared.", "properties": {"density": {"bar": "met", "least_change_taken_as_resolved": "12%"}, "Young's modulus": {"bar": "missed, with an error in a change of 21% (23% among films), against a bar of 11% and 64% for predicting no change", "least_change_taken_as_resolved": "26%"}, "refractive index": {"bar": "missed, with an error in a change of 4.1% among films, against a bar of 3.5% and 19% for predicting no change", "least_change_taken_as_resolved": "7%"}, "dielectric constant κ": {"bar": "missed, with an error in a change of 37% (45% among films), against a bar of 15% and 90% for predicting no change", "least_change_taken_as_resolved": "57%"}, "mean bond length": {"bar": "missed, with an error in a change of 2.7% among films, against a bar of 2% and 22% for predicting no change", "least_change_taken_as_resolved": "4%"}, "mean coordination number": {"bar": "missed, with an error in a change of 13% (15% among films), against a bar of 10% and 69% for predicting no change", "least_change_taken_as_resolved": "17%"}}}, "atoms_in_the_cell": {"Ga": 12, "In": 16, "O": 60, "Zr": 9}, "density_g_per_cm3": 5.977, "youngs_modulus_gpa": 120.495, "mean_coordination": 5.459, "mean_bond_length_angstrom": 2.078, "formation_energy_ev_per_atom": -2.368, "bulk_modulus_gpa": 124.274, "shear_modulus_gpa": 45.015, "failures": [], "structure_from_the_learned_potential": {"cubic_cell_side_angstrom": 10.748, "positions_angstrom": {"Ga": [[3.596, 8.928, 5.633], [8.809, 7.646, 6.965], [8.728, 0.309, 1.784], [0.739, 5.367, 3.131], [3.651, 9.199, 9.308], [9.422, 1.261, 8.088], [9.352, 9.995, 9.975], [3.838, 6.353, 7.551], [8.955, 7.046, 4.168], [3.1, 1.183, 7.408], [1.367, 3.849, 8.021], [2.365, 2.488, 2.499]], "In": [[6.581, 6.352, 2.239], [5.936, 9.82, 4.029], [0.307, 4.612, 0.235], [0.875, 9.703, 7.155], [1.164, 1.158, 10.381], [3.495, 4.784, 0.421], [1.053, 6.234, 6.013], [6.076, 9.277, 0.635], [5.986, 1.951, 5.601], [6.579, 9.861, 7.534], [1.395, 10.391, 3.281], [7.833, 3.333, 10.649], [5.624, 3.74, 8.046], [10.165, 8.187, 1.695], [3.933, 4.937, 4.13], [8.986, 4.455, 7.834]], "O": [[5.612, 6.112, 4.149], [0.024, 6.818, 4.311], [3.981, 3.211, 3.03], [10.652, 7.706, 7.331], [6.816, 3.178, 4.034], [2.119, 5.574, 7.798], [5.646, 5.875, 7.115], [8.553, 8.499, 5.347], [1.956, 4.98, 4.53], [9.433, 3.771, 1.118], [10.364, 5.498, 9.153], [0.062, 4.238, 6.678], [1.721, 4.078, 1.782], [7.709, 10.499, 3.318], [7.287, 0.304, 5.941], [6.412, 2.356, 9.51], [10.08, 10.089, 2.783], [4.297, 2.837, 0.525], [2.0, 8.667, 8.685], [6.317, 7.163, 0.266], [5.416, 10.087, 9.286], [2.83, 10.306, 6.614], [3.238, 9.276, 3.856], [9.989, 0.647, 0.316], [0.181, 0.214, 8.669], [2.99, 0.597, 9.267], [1.447, 3.22, 9.754], [4.853, 1.689, 7.544], [1.883, 2.433, 6.91], [2.02, 6.158, 10.533], [9.846, 1.411, 6.331], [8.121, 5.38, 3.881], [7.314, 3.413, 6.766], [10.29, 8.411, 10.314], [8.321, 7.604, 2.538], [5.493, 8.467, 2.523], [4.545, 5.089, 9.292], [7.731, 1.918, 1.694], [6.7, 4.261, 1.628], [4.544, 7.73, 8.566], [7.404, 4.953, 9.229], [10.404, 4.024, 3.848], [3.876, 8.953, 0.372], [5.388, 9.122, 5.906], [4.891, 3.844, 5.79], [7.512, 8.017, 8.205], [1.653, 1.695, 4.044], [9.468, 1.769, 3.9], [9.287, 2.78, 9.042], [10.739, 6.166, 1.669], [8.411, 5.936, 6.441], [8.069, 9.738, 0.577], [1.485, 8.617, 2.02], [3.818, 6.098, 2.081], [8.383, 10.543, 8.485], [3.002, 7.25, 6.066], [5.186, 1.005, 3.891], [5.481, 0.571, 1.073], [2.053, 0.957, 1.53], [0.303, 10.006, 5.198]], "Zr": [[6.278, 6.623, 9.119], [6.747, 4.995, 5.436], [5.661, 2.291, 2.31], [0.282, 2.624, 5.186], [4.85, 1.302, 10.076], [3.392, 8.076, 2.082], [9.09, 10.666, 4.803], [0.818, 7.14, 9.35], [8.606, 3.482, 2.97]]}}, "structure_relaxed_by_dft": {"cubic_cell_side_angstrom": 10.736, "positions_angstrom": {"Ga": [[3.591, 8.924, 5.61], [8.802, 7.642, 6.966], [8.723, 0.315, 1.788], [0.734, 5.358, 3.121], [3.651, 9.208, 9.282], [9.415, 1.266, 8.072], [9.353, 9.982, 9.959], [3.844, 6.358, 7.513], [8.94, 7.038, 4.174], [3.076, 1.189, 7.398], [1.336, 3.878, 8.037], [2.379, 2.474, 2.497]], "In": [[6.56, 6.341, 2.244], [5.913, 9.808, 4.01], [0.316, 4.592, 0.247], [0.87, 9.684, 7.142], [1.166, 1.157, 10.376], [3.518, 4.773, 0.433], [1.041, 6.229, 6.007], [6.074, 9.27, 0.639], [5.964, 1.944, 5.595], [6.571, 9.854, 7.52], [1.389, 10.381, 3.278], [7.821, 3.339, 10.639], [5.606, 3.737, 8.033], [10.143, 8.175, 1.695], [3.915, 4.945, 4.14], [8.976, 4.449, 7.817]], "O": [[5.606, 6.107, 4.162], [0.031, 6.819, 4.293], [3.987, 3.222, 3.037], [10.648, 7.683, 7.329], [6.811, 3.163, 4.034], [2.133, 5.584, 7.79], [5.653, 5.863, 7.107], [8.539, 8.505, 5.346], [1.94, 4.951, 4.544], [9.409, 3.791, 1.126], [10.43, 5.435, 9.112], [0.055, 4.25, 6.655], [1.715, 4.068, 1.798], [7.683, 10.5, 3.312], [7.277, 0.314, 5.935], [6.39, 2.377, 9.511], [10.059, 10.065, 2.797], [4.235, 2.803, 0.53], [2.001, 8.651, 8.658], [6.301, 7.153, 0.277], [5.426, 10.083, 9.276], [2.821, 10.301, 6.591], [3.246, 9.283, 3.829], [9.988, 0.651, 0.326], [0.18, 0.205, 8.664], [2.977, 0.575, 9.252], [1.476, 3.211, 9.761], [4.835, 1.692, 7.558], [1.854, 2.445, 6.918], [2.056, 6.164, 10.538], [9.833, 1.418, 6.314], [8.11, 5.368, 3.862], [7.308, 3.407, 6.768], [10.285, 8.385, 10.297], [8.299, 7.598, 2.538], [5.474, 8.441, 2.519], [4.568, 5.088, 9.304], [7.718, 1.923, 1.686], [6.644, 4.248, 1.619], [4.545, 7.731, 8.544], [7.43, 4.967, 9.221], [10.391, 4.018, 3.844], [3.86, 8.953, 0.363], [5.388, 9.102, 5.901], [4.883, 3.841, 5.783], [7.501, 8.013, 8.205], [1.673, 1.69, 4.055], [9.474, 1.759, 3.881], [9.293, 2.782, 9.044], [10.732, 6.163, 1.646], [8.414, 5.936, 6.405], [8.07, 9.72, 0.577], [1.472, 8.602, 2.024], [3.816, 6.078, 2.1], [8.361, 10.541, 8.477], [2.996, 7.237, 6.02], [5.157, 1.003, 3.887], [5.478, 0.571, 1.065], [2.045, 0.938, 1.532], [0.301, 9.992, 5.192]], "Zr": [[6.27, 6.616, 9.119], [6.747, 4.98, 5.423], [5.649, 2.287, 2.303], [0.305, 2.631, 5.186], [4.838, 1.298, 10.053], [3.38, 8.061, 2.062], [9.074, 10.654, 4.795], [0.848, 7.123, 9.348], [8.602, 3.463, 2.974]]}}, "run_times": ["melt and quench on the learned potential PET-MAD-S 1.6 (with VASP's single points, to correct its pressure), 6 runs (97 to 100 atoms): 2,510 to 8,035 s each on 16 vCPUs (AMD EPYC, Intel Xeon).", "r²SCAN+rVV10 relaxation in VASP, 6 runs (97 to 100 atoms): 818 to 6,525 s each on 16 vCPUs (AMD EPYC, Intel Xeon).", "r²SCAN response to a field in VASP, 4 runs (100 atoms): 1,293 to 2,682 s each on 16 vCPUs (AMD EPYC, Intel Xeon).", "r²SCAN+rVV10 force constants in VASP, 4 runs (100 atoms): 1,305 to 3,976 s each on 16 vCPUs (AMD EPYC, Intel Xeon).", "r²SCAN+rVV10 elastic constants in VASP, 6 runs (97 to 100 atoms): 2,246 to 4,847 s each on 16 vCPUs (AMD EPYC, Intel Xeon).", "HSE06 levels in VASP, 4 runs (100 atoms): 245 to 439 s each on 16 vCPUs (AMD EPYC, Intel Xeon).", "r²SCAN optical spectrum in VASP, 4 runs (100 atoms): 1,304 to 2,381 s each on 16 vCPUs (AMD EPYC, Intel Xeon)."]}